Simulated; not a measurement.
{"formula": "ZrGe", "space_group": "Pnma", "property": "core-level binding energy in X-ray photoemission", "of": {"line": "Zr 3d5/2"}, "method": {"name": "HSE06 without the valence electrons' spin–orbit coupling, with a core electron lifted to the Fermi level on one atom in a supercell of 32 atoms, and the valence electrons relaxed (ΔSCF)", "program": "dft", "known_error": "In our tests without moments, this calculation in HSE06 put 15 measured lines of elements past Ti too low by 0.4 to 2.8 eV, so only differences between one element's crystals should be set against measurements."}, "notes": ["The energies are the calculation's own, with no measured line to set their scale. In the supercell, the DFT code's search for a lower state of the electrons was off. Satellites, vibrations and surfaces are left out."], "structure": {"cell": {"a": 7.103, "b": 3.916, "c": 5.408}, "sites": [["Zr", "4c", 0.1773, 0.25, 0.1314], ["Ge", "4c", 0.0476, 0.25, 0.6531]], "relaxed_in": "r²SCAN", "starting_structure": "a calculated one from the Materials Project"}, "values": {"binding_energy_from_the_fermi_level_eV": 178.48, "counted_from": "the Fermi level"}, "ground_state": {"method": "r²SCAN", "program": "dft", "energy_above_hull_meV_per_atom": 0, "magnetic_order": "none"}, "notes_on_the_results": {"notes": ["The same calculation in plain r²SCAN gives 179.81 eV. Part of that difference is the core's own, and alike in all of the element's crystals."]}, "run_times": {"this_property": ["HSE06 single point (8 atoms, 180 k-points): 98 s on 16 vCPUs (AMD EPYC).", "HSE06 ΔSCF core-level binding energy from a ground state and a spin-polarised core-hole run (32 atoms, 45 k-points): 32 min on 32 vCPUs (AMD EPYC).", "r²SCAN single point (8 atoms, 180 k-points): 8 s on 4 vCPUs (AMD EPYC).", "r²SCAN ΔSCF core-level binding energy from a ground state and a spin-polarised core-hole run (32 atoms, 45 k-points): 83 s on 16 vCPUs (AMD EPYC).", "Together these used 18 vCPU-hours."]}}